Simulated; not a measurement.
{"formula": "Na4HgBr4", "space_group": "I4/m", "property": "band gap", "method": {"name": "HSE06, without phonons or spin–orbit coupling, but for the values that name the coupling", "program": "dft"}, "notes": ["The change that spin–orbit coupling makes to the gap is from HSE06 made self-consistent with it.", "Coordinates of k are in the reciprocal axes of the conventional cell."], "values": {"band_gap_eV": 4.94, "gap_type": "indirect", "valence_top_at": "zone-boundary point k = (1, 0, 0)", "conduction_bottom_at": "zone-boundary point k = (0.5, 0.5, 0)", "least_direct_gap_eV": 5.03, "least_direct_gap_at": "zone-boundary point k = (0.5, 0.5, 0)", "band_gap_with_spin_orbit_eV": 4.81, "least_direct_gap_with_spin_orbit_eV": 4.88}, "structure": {"cell": {"a": 9.654, "c": 5.798}, "sites": [["Na", "8h", 0.1228, 0.3343, 0], ["Hg", "2a", 0, 0, 0], ["Br", "8h", 0.1781, 0.6252, 0]], "relaxed_in": "r²SCAN+rVV10", "starting_structure": "a calculated one from the Alexandria database"}, "ground_state": {"method": "r²SCAN+rVV10", "program": "dft", "energy_above_hull_meV_per_atom": 109, "band_gap_eV": 4.56, "band_gap_with_spin_orbit_eV": 4.39, "magnetic_order": "none"}, "notes_on_the_results": {"on_the_method": {"known_error": "In our tests on ten ionic halides to which it gave 4 to 6 eV, HSE06 was 1.1 to 2.6 eV narrower than the measured band gap."}}, "run_times": {"this_property": ["HSE06 single point with band energies, 2 runs (9 atoms): 12 s (3×3×3 k-mesh, bands at 2 k-points) and 14 s (24 k-points, bands at 1 k-point) on 16 vCPUs (Intel Xeon).", "HSE06+SOC single point with band energies (9 atoms, 3×3×3 k-mesh, bands at 2 k-points): 71 s on 16 vCPUs (Intel Xeon).", "Together these used 26 vCPU-minutes."]}}